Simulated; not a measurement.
{"formula": "Cu5AuGe", "space_group": "Cmmm", "property": "Mössbauer parameters", "of": {"nucleus": "197Au"}, "method": {"name": "r²SCAN", "program": "dft", "known_error": "Those of linear gold(I) were 11 to 38% too small, and those of square-planar gold(III) up to 1.9 mm/s off, most of all where the measured one is near zero."}, "notes": ["Spin–orbit coupling is left out, which can move the gradients at and beside Au. In our tests it moved some heavy elements' by next to nothing, and Bi's in Bi₂Se₃ by over half.", "The line was fitted to shifts from −1.47 to +2.45 mm/s, so one outside that range may be further off."], "structure": {"cell": {"a": 5.046, "b": 7.401, "c": 5.238}, "sites": [["Cu", "2a", 0, 0, 0], ["Cu", "8m", 0.25, 0.25, 0.2451], ["Au", "2d", 0, 0, 0.5], ["Ge", "2b", 0.5, 0, 0]], "relaxed_in": "r²SCAN", "starting_structure": "a calculated one from the Alexandria database"}, "values": {"sites": {"Au": {"isomer_shift_mm_per_s": null, "quadrupole_splitting_mm_per_s": 2.45, "Vzz_1e21_V_per_m2": 22.6, "asymmetry": 0.35, "Vzz_axis": "along a"}}}, "ground_state": {"method": "r²SCAN", "program": "dft", "energy_above_hull_meV_per_atom": 103, "magnetic_order": "none"}, "notes_on_the_results": {"notes": ["The parameters are for atoms at rest. Velocities are for the γ ray of 77.3 keV. The splitting has the sign of eQVzz, for the ground level's tabulated quadrupole moment Q of +547 mb (Stone, IAEA, INDC(NDS)-0833, 2021).", "At Au the isomer shift comes out as +3.10 mm/s.", "By Löwdin's projections in the DFT code, Au's d orbitals hold 9.75 electrons, and dxy + dx²−y² − (dxz + dyz)/2 − dz² is −0.06, with z along the axis of Vzz. These counts move charge from anions to cations, so they compare only between sites with like neighbours, and to about 0.03 electron. A positive imbalance makes Vzz more positive, but uneven p orbitals, which aren't counted, often outweigh it.", "The isomer shift is against a source in Pt, from the density at the nucleus by a straight line that is fitted to the measured shifts of 12 sites. It misses those by nearly a fifth of their range, so the shift isn't given as a value."]}, "run_times": {"this_property": ["r²SCAN single point with electric field gradients (7 atoms, 4,212 k-points): 4.1 min on 4 vCPUs (Intel Xeon).", "r²SCAN single point with electric field gradients on a coarser k-mesh as a check (7 atoms, 1,960 k-points): 39 s on 4 vCPUs (Intel Xeon).", "r²SCAN single point (7 atoms, 1,024 k-points): 32 s on 4 vCPUs (AMD EPYC).", "Together these used 21 vCPU-minutes."]}}